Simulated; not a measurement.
{"formula": "HfVO4", "space_group": "C2/m", "property": "magnetic ordering temperature, exchange couplings and magnons", "method": {"name": "r²SCAN+U (U = 1 eV on V) fit to collinear orders' energies, with a classical Monte Carlo", "program": "The DFT code and UppASD 6.0.2", "known_error": "On oxides and fluorides with a U it was mostly too low, and came within a quarter of the measured ordering temperature for 7 of 9 in our first test but only 1 of 11 in a second, where it gave 0.1 to 2 times the measured one, and it was far too high for a ferromagnetic iodide."}, "notes": ["These values belong to the calculated collinear order, which may well not be the real one, and another order would have others.", "The couplings are from the energies of collinear orders, with the relaxed crystal held. 19 runs were made, in cells of up to 24 atoms. The k-meshes have 36 to 72 points.", "The model leaves out anisotropy, which can hold a collinear order against a small gain.", "The Curie–Weiss temperature is much rougher than an ordering temperature, and can have the wrong sign where couplings compete.", "A coupling's neighbours are the number of such pairs that an atom of its first site has, on average.", "With the same couplings, quantum spins S would have mean-field and Curie–Weiss temperatures (S + 1)/S times as large as these classical ones.", "With a U the couplings and magnons may still be too strong. Classical spins order too low, which can hide that in the temperature.", "The values leave out spin–orbit coupling.", "The remaining notes are on the crystal's structure and ground state.", "r²SCAN+U can choose the wrong magnetic order, or give one to a crystal that really has none.", "A U can give moments to a compound with one d electron that really has none, as it does the metal SrVO₃, and VO₂, whose ions really pair."], "caution": "The crystal's structure or ground state is in some doubt; see the notes after the results.", "values": {"curie_temperature_K": null, "mean_field_temperature_K": null, "curie_weiss_temperature_K": 14, "model_keeps_the_order": false, "magnon_bandwidth_meV": null, "mean_spins_with_what_they_induce_μB": {"V": 1.0}, "chief_couplings": [{"pair": "V–V", "distance_Å": 3.31, "neighbours": 2, "J_meV": 0.19}, {"pair": "V–V", "distance_Å": 3.86, "neighbours": 2, "J_meV": 1.62}, {"pair": "V–V", "distance_Å": 4.91, "neighbours": 2, "J_meV": 0.07}, {"pair": "V–V", "distance_Å": 6.35, "neighbours": 1, "J_meV": -0.5}, {"pair": "V–V", "distance_Å": 6.65, "neighbours": 4, "J_meV": 0.08}]}, "structure": {"cell": {"a": 12.718, "b": 3.86, "c": 6.651, "beta": 107.38}, "sites": [["Hf", "4i", 0.1049, 0, 0.2097], ["V", "4i", 0.1952, 0, 0.7932], ["O", "4i", 0.0605, 0, 0.8788], ["O", "4i", 0.1287, 0, 0.5346], ["O", "4i", 0.265, 0, 0.1407], ["O", "4i", 0.3465, 0, 0.7681]], "relaxed_in": "r²SCAN+U (U = 1 eV on V)", "starting_structure": "a calculated one from the Alexandria database"}, "ground_state": {"method": "r²SCAN+U", "program": "dft", "energy_above_hull_meV_per_atom": 45, "magnetic_order": "ferromagnetic", "kind_of_order_is_decided_in_this_method": false}, "notes_on_the_results": {"notes": ["They are fitted to E = −Σ J e·e over pairs of unit vectors, so a positive J favours parallel spins. There are 7 couplings, out to 6.6 Å, which take in those of longer bonds. Of the couplings, 2 are too small to tell from none, and taken as none. The fit has no separate term for one bond within that reach. The fit misses the energies by 0.04 meV per spin, where those energies span 3.9 meV per spin. So large a misfit could hide weak couplings that matter, so the results are rough. One of the orders lies 0.23 meV per spin below the calculated order.", "All of one atom's couplings add up to: V +3.59 meV.", "Cooled in UppASD, the model ends in a spiral with a period of about 25 Å, 0.22 meV per spin below this order. That gain is 10.7% of the cooled state's energy. In that state the V–V pairs at 6.35 Å that are parallel in this order have a mean cosine of −0.78, and the V–V pairs at 6.65 Å that are parallel in this order have a mean cosine of +0.12.", "In a classical Monte Carlo (UppASD) the cooled state orders at 6.1 K, against 16 K in mean field. Since that state isn't the collinear order that was calculated, neither of its temperatures is given as a value.", "The remaining notes are on the crystal's structure and ground state.", "The magnetic order is undecided, since the lowest states are too close to rank with confidence.", "The gap depends on the order: in r²SCAN+U and on the same k-points, another state, with opposed spins and no net moment, has a gap that is 0.09 eV wider."]}, "run_times": {"this_property": ["r²SCAN+U single point, 2 runs (12 atoms, 72 k-points, spin-polarised): 19 to 32 s each on 4 vCPUs (AMD EPYC).", "r²SCAN+U single point, 17 runs (24 atoms, 36 k-points, spin-polarised): 12 to 42 s each on 16 vCPUs (AMD EPYC), summing to 5.6 min.", "UppASD, classical Heisenberg Monte Carlo temperature scan with the model's ground state (2 spins and 11 couplings per cell, supercells of some thousands of spins): 34 s on 16 vCPUs (AMD EPYC).", "Together these used 1.7 vCPU-hours."]}}